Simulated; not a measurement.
{"formula": "C10H8CdN2O2S2", "space_group": "P2_1/c", "property": "phonon spectrum", "method": {"name": "harmonic phonons by finite displacements in r²SCAN+rVV10", "program": "The DFT code for the forces and phonopy 4.13 for the interpolation, with our own scripts for the force constants and sums", "known_error": "In our tests of r²SCAN on insulators without moments, the highest optical frequency at Γ, without any longitudinal shift, was typically 1.3% from the measured one (91 crystals) and the entropy at 298 K 1.2% (62), with nine in ten within about 6 and 4%, but one soft polar mode was 30% too low."}, "notes": ["The force constants are from frozen waves at 8 distinct wavevectors, on a superlattice that is at least 7 Å across.", "The LO–TO splitting is from Born charges and ε∞ found by perturbation theory with r²SCAN.", "The sums over the modes are given whether or not the crystal survives to each temperature, and leave out anharmonicity and thermal expansion.", "An instability between the calculated wavevectors could be missed, as could a weak one to a uniform strain.", "The Debye temperature is that of a Debye spectrum with the same mean frequency, and can lie far from the usual one, which rests on the sound waves.", "The dispersion's lines are in the reciprocal axes of the conventional cell, and run from Γ up to the wave that doubles the primitive cell. A point with * is interpolated, which is least sure for the lowest branches, and can make a real mode imaginary. At ζ = 0 the longitudinal modes have their shift for that direction. On a superlattice under 10 Å across, a low mode with * can be off by half or more, as one was in our test of HfVGe. Only the lowest and the highest modes are listed, and … stands for the rest.", "Wavevectors q are in the reciprocal axes of the conventional cell.", "The remaining notes are on the crystal's structure and ground state.", "The gap in r²SCAN+rVV10 is typically 20 to 30% too narrow, by our tests."], "caution": "Some of these results are doubtful; see the notes after them.", "structure": {"cell": {"a": 9.93, "b": 3.749, "c": 14.427, "beta": 101.24}, "sites": [["N", "4e", 0.1539, 0.0127, 0.3728], ["H", "4e", 0.0662, 0.7445, 0.7493], ["H", "4e", 0.2855, 0.6868, 0.1938], ["H", "4e", 0.4828, 0.2417, 0.4452], ["H", "4e", 0.5023, 0.5718, 0.799], ["Cd", "2a", 0, 0, 0], ["C", "4e", 0.162, 0.6441, 0.7893], ["C", "4e", 0.2669, 0.1571, 0.4312], ["C", "4e", 0.2846, 0.6779, 0.7601], ["C", "4e", 0.3926, 0.1265, 0.401], ["C", "4e", 0.4027, 0.543, 0.818], ["O", "4e", 0.0311, 0.0156, 0.3972], ["S", "4e", 0.2541, 0.1461, 0.0363]], "relaxed_in": "r²SCAN+rVV10", "starting_structure": "a measured one from the Crystallography Open Database"}, "values": {"has_imaginary_modes": false, "highest_frequency_cm-1": 3233, "optical_frequencies_at_gamma_cm-1": [33, 37, 51, 54, 66, 67, 71, 75, 84, 86, 87, 98, 100, 115, 117, 123, 127, 136, 142, 143, 148, 159, 161, 168, 186, 205, 205, 216, 222, 229, 231, 289, 299, 306, 308, 342, 344, 357, 359, 417, 420, 421, 421, 467, 478, 483, 493, 541, 542, 546, 549, 553, 554, 555, 556, 591, 595, 596, 599, 710, 710, 711, 711, 716, 717, 718, 721, 777, 781, 793, 802, 839, 841, 842, 842, 867, 877, 888, 899, 962, 967, 984, 987, 1000, 1009, 1012, 1019, 1060, 1062, 1062, 1064, 1105, 1108, 1110, 1111, 1154, 1155, 1156, 1156, 1169, 1178, 1178, 1184, 1208, 1214, 1224, 1226, 1261, 1263, 1266, 1269, 1284, 1286, 1287, 1287, 1437, 1437, 1439, 1440, 1480, 1483, 1484, 1485, 1568, 1571, 1572, 1572, 1627, 1627, 1631, 1631, 3167, 3167, 3168, 3168, 3178, 3179, 3182, 3183, 3195, 3196, 3200, 3200, 3231, 3231, 3232, 3233], "frequencies_at_zone_boundary_cm-1": {"q = (0, 0, 1/2)": [22, 22, 25, 25, 38, 38, 60, 60, 66, 66, 80, 80, 88, 88, 99, 99, 119, 119, 122, 122, 138, 138, 149, 149, 159, 159, 180, 180, 206, 206, 219, 219, 230, 230, 293, 293, 308, 308, 343, 343, 358, 358, 419, 419, 421, 421, 471, 471, 489, 489, 541, 541, 548, 548, 554, 554, 556, 556, 593, 593, 598, 598, 710, 710, 712, 712, 716, 716, 720, 720, 778, 778, 799, 799, 840, 840, 841, 841, 871, 871, 895, 895, 965, 965, 985, 985, 1003, 1003, 1017, 1017, 1061, 1061, 1064, 1064, 1108, 1108, 1110, 1110, 1155, 1155, 1156, 1156, 1172, 1172, 1183, 1183, 1211, 1211, 1225, 1225, 1262, 1262, 1268, 1268, 1285, 1285, 1287, 1287, 1437, 1437, 1440, 1440, 1481, 1481, 1487, 1487, 1569, 1569, 1573, 1573, 1627, 1627, 1631, 1631, 3167, 3167, 3168, 3168, 3178, 3178, 3182, 3182, 3196, 3196, 3200, 3200, 3231, 3231, 3233, 3233], "q = (1/2, 0, 0)": [24, 25, 40, 41, 45, 47, 49, 51, 60, 72, 74, 79, 86, 95, 99, 100, 105, 119, 119, 128, 138, 140, 146, 154, 162, 162, 169, 173, 212, 215, 218, 219, 224, 235, 296, 298, 303, 303, 343, 344, 357, 358, 416, 420, 422, 422, 467, 478, 482, 493, 542, 543, 545, 549, 553, 553, 556, 558, 593, 595, 596, 596, 710, 712, 712, 712, 716, 716, 719, 719, 783, 785, 788, 791, 838, 841, 843, 845, 870, 881, 888, 897, 963, 967, 980, 986, 1003, 1009, 1011, 1019, 1060, 1061, 1062, 1064, 1103, 1109, 1111, 1112, 1155, 1157, 1157, 1159, 1168, 1179, 1180, 1184, 1206, 1210, 1226, 1229, 1262, 1266, 1267, 1268, 1285, 1285, 1286, 1288, 1433, 1433, 1444, 1446, 1480, 1481, 1482, 1487, 1568, 1572, 1573, 1573, 1625, 1628, 1631, 1632, 3167, 3167, 3168, 3168, 3179, 3179, 3182, 3183, 3195, 3196, 3200, 3200, 3231, 3231, 3232, 3232], "q = (1/2, 0, 1/2)": [31, 31, 35, 35, 41, 41, 60, 60, 61, 61, 76, 76, 90, 90, 100, 100, 112, 112, 125, 125, 137, 137, 151, 151, 163, 163, 170, 170, 215, 215, 216, 216, 231, 231, 297, 297, 303, 303, 344, 344, 358, 358, 418, 418, 422, 422, 471, 471, 489, 489, 542, 542, 547, 547, 553, 553, 557, 557, 594, 594, 596, 596, 711, 711, 712, 712, 716, 716, 719, 719, 784, 784, 789, 789, 840, 840, 844, 844, 874, 874, 894, 894, 965, 965, 983, 983, 1005, 1005, 1016, 1016, 1060, 1060, 1064, 1064, 1106, 1106, 1112, 1112, 1156, 1156, 1157, 1157, 1174, 1174, 1183, 1183, 1208, 1208, 1227, 1227, 1263, 1263, 1268, 1268, 1285, 1285, 1287, 1287, 1433, 1433, 1444, 1444, 1480, 1480, 1485, 1485, 1570, 1570, 1573, 1573, 1626, 1626, 1632, 1632, 3167, 3167, 3168, 3168, 3179, 3179, 3182, 3182, 3196, 3196, 3200, 3200, 3231, 3231, 3233, 3233], "q = (1/2, 1/2, 1/2)": [49, 49, 60, 60, 74, 74, 82, 82, 88, 88, 99, 99, 121, 121, 125, 125, 140, 140, 144, 144, 154, 154, 166, 166, 169, 169, 190, 190, 196, 196, 213, 213, 219, 219, 307, 307, 309, 309, 356, 356, 356, 356, 421, 421, 423, 423, 474, 474, 486, 486, 544, 544, 545, 545, 555, 555, 556, 556, 593, 593, 594, 594, 710, 710, 710, 710, 713, 713, 716, 716, 792, 792, 796, 796, 840, 840, 842, 842, 881, 881, 894, 894, 972, 972, 977, 977, 1006, 1006, 1014, 1014, 1061, 1061, 1063, 1063, 1107, 1107, 1107, 1107, 1151, 1151, 1152, 1152, 1176, 1176, 1178, 1178, 1208, 1208, 1211, 1211, 1263, 1263, 1267, 1267, 1286, 1286, 1287, 1287, 1437, 1437, 1437, 1437, 1482, 1482, 1482, 1482, 1569, 1569, 1570, 1570, 1628, 1628, 1628, 1628, 3168, 3168, 3168, 3168, 3178, 3178, 3183, 3183, 3197, 3197, 3198, 3198, 3232, 3232, 3232, 3232], "q = (0, 1/2, 1/2)": [50, 50, 66, 66, 71, 71, 84, 84, 90, 90, 99, 99, 122, 122, 123, 123, 144, 144, 145, 145, 156, 156, 158, 158, 179, 179, 180, 180, 202, 202, 206, 206, 221, 221, 306, 306, 309, 309, 352, 352, 359, 359, 420, 420, 423, 423, 474, 474, 486, 486, 545, 545, 546, 546, 556, 556, 556, 556, 593, 593, 595, 595, 709, 709, 710, 710, 715, 715, 716, 716, 792, 792, 797, 797, 840, 840, 842, 842, 881, 881, 893, 893, 972, 972, 977, 977, 1006, 1006, 1015, 1015, 1061, 1061, 1063, 1063, 1107, 1107, 1108, 1108, 1150, 1150, 1151, 1151, 1177, 1177, 1179, 1179, 1208, 1208, 1209, 1209, 1263, 1263, 1267, 1267, 1286, 1286, 1287, 1287, 1437, 1437, 1437, 1437, 1481, 1481, 1483, 1483, 1569, 1569, 1570, 1570, 1628, 1628, 1628, 1628, 3168, 3168, 3168, 3168, 3178, 3178, 3183, 3183, 3197, 3197, 3198, 3198, 3232, 3232, 3232, 3232], "q = (0, 1/2, 0)": [50, 50, 64, 64, 71, 71, 84, 84, 89, 89, 100, 100, 121, 121, 126, 126, 142, 142, 148, 148, 152, 152, 159, 159, 176, 176, 184, 184, 202, 202, 207, 207, 220, 220, 306, 306, 309, 309, 352, 352, 359, 359, 420, 420, 423, 423, 474, 474, 486, 486, 545, 545, 546, 546, 555, 555, 556, 556, 593, 593, 595, 595, 709, 709, 710, 710, 714, 714, 716, 716, 792, 792, 796, 796, 840, 840, 842, 842, 880, 880, 893, 893, 972, 972, 977, 977, 1006, 1006, 1015, 1015, 1060, 1060, 1063, 1063, 1106, 1106, 1108, 1108, 1149, 1149, 1152, 1152, 1176, 1176, 1179, 1179, 1208, 1208, 1210, 1210, 1263, 1263, 1267, 1267, 1286, 1286, 1287, 1287, 1437, 1437, 1437, 1437, 1481, 1481, 1483, 1483, 1569, 1569, 1570, 1570, 1627, 1627, 1629, 1629, 3167, 3167, 3168, 3168, 3178, 3178, 3183, 3183, 3197, 3197, 3198, 3198, 3232, 3232, 3232, 3232], "q = (1/2, 1/2, 0)": [51, 51, 56, 56, 76, 76, 80, 80, 88, 88, 98, 98, 122, 122, 127, 127, 137, 137, 148, 148, 152, 152, 166, 166, 170, 170, 189, 189, 194, 194, 214, 214, 220, 220, 307, 307, 309, 309, 355, 355, 357, 357, 420, 420, 423, 423, 474, 474, 486, 486, 544, 544, 545, 545, 555, 555, 556, 556, 593, 593, 595, 595, 710, 710, 711, 711, 713, 713, 715, 715, 792, 792, 796, 796, 840, 840, 842, 842, 881, 881, 894, 894, 972, 972, 977, 977, 1006, 1006, 1015, 1015, 1061, 1061, 1063, 1063, 1106, 1106, 1108, 1108, 1151, 1151, 1152, 1152, 1176, 1176, 1178, 1178, 1208, 1208, 1211, 1211, 1263, 1263, 1267, 1267, 1286, 1286, 1287, 1287, 1437, 1437, 1437, 1437, 1482, 1482, 1482, 1482, 1569, 1569, 1570, 1570, 1627, 1627, 1629, 1629, 3167, 3167, 3168, 3168, 3178, 3178, 3183, 3183, 3197, 3197, 3198, 3198, 3232, 3232, 3232, 3232]}, "dispersion_cm-1": {"(ζ, 0, 0)": {"ζ = 0": [0, 0, 0, 33, 37, 51, 55, 66, 67, 71, 76, 84, 86, 87, 98, 100, 115, "…", 3200, 3231, 3231, 3233, 3233], "ζ = 1/4*": [15, 17, 31, 37, 39, 46, 54, 60, 65, 72, 75, 79, 86, 92, 98, "…", 3200, 3231, 3231, 3232, 3233], "ζ = 1/2": [24, 25, 40, 41, 45, 47, 49, 51, 61, 72, 74, 79, 86, 95, 99, "…", 3200, 3200, 3231, 3231, 3232, 3232]}, "(0, ζ, 0)": {"ζ = 0": [0, 0, 0, 33, 37, 51, 54, 67, 69, 71, 75, 84, 86, 87, 98, 112, 115, "…", 3200, 3231, 3231, 3232, 3233], "ζ = 1/4*": [37, 41, 42, 47, 60, 69, 69, 72, 77, 83, 94, 98, 109, 110, 117, "…", 3199, 3231, 3231, 3232, 3232], "ζ = 1/2": [50, 50, 64, 64, 71, 71, 84, 84, 89, 89, 100, 100, 121, 121, 126, 126, 142, 142, 148, 148, 152, 152, 159, 159, 176, 176, 184, 184, 202, 202, "…", 3183, 3183, 3197, 3197, 3198, 3198, 3232, 3232, 3232, 3232]}, "(0, 0, ζ)": {"ζ = 0": [0, 0, 0, 33, 37, 51, 54, 66, 67, 71, 76, 84, 86, 87, 98, 100, 115, "…", 3200, 3231, 3231, 3233, 3233], "ζ = 1/4*": [11, 12, 21, 31, 33, 48, 55, 64, 66, 69, 78, 81, 87, 88, 99, "…", 3200, 3200, 3231, 3231, 3233, 3233], "ζ = 1/2": [22, 22, 25, 25, 38, 38, 60, 60, 66, 66, 80, 80, 88, 88, 99, 99, 119, 119, 122, 122, 138, 138, 149, 149, 159, 159, 180, 180, 206, 206, "…", 3182, 3182, 3195, 3195, 3200, 3200, 3231, 3231, 3233, 3233]}}, "density_of_states": {"bin_width_cm-1": 200, "percent_of_modes": [19, 9, 13, 8, 8, 13, 8, 8, 3, 0, 0, 0, 0, 0, 0, 8, 3]}, "mean_frequency_cm-1": 998, "mean_frequency_by_element_cm-1": {"N": 828, "H": 1663, "Cd": 103, "C": 844, "O": 452, "S": 269}, "debye_temperature_of_the_mean_frequency_K": 1914, "widest_gap_cm-1": 1535, "branch_groups": [{"branches": 34, "range_cm-1": [0, 235], "kinetic_energy_percent": {"C": 40, "S": 19, "Cd": 17, "O": 12}}, {"branches": 4, "range_cm-1": [289, 311], "kinetic_energy_percent": {"C": 50, "O": 30}}, {"branches": 4, "range_cm-1": [342, 360], "kinetic_energy_percent": {"S": 54, "O": 22, "C": 14}}, {"branches": 4, "range_cm-1": [416, 424], "kinetic_energy_percent": {"S": 50, "C": 25, "O": 19}}, {"branches": 4, "range_cm-1": [467, 493], "kinetic_energy_percent": {"C": 53, "H": 21, "N": 21}}, {"branches": 8, "range_cm-1": [541, 558], "kinetic_energy_percent": {"C": 51, "O": 22, "N": 14, "H": 11}}, {"branches": 4, "range_cm-1": [591, 599], "kinetic_energy_percent": {"C": 57, "O": 25}}, {"branches": 8, "range_cm-1": [709, 721], "kinetic_energy_percent": {"C": 65, "N": 17, "H": 11}}, {"branches": 4, "range_cm-1": [777, 802], "kinetic_energy_percent": {"H": 79, "C": 15}}, {"branches": 4, "range_cm-1": [838, 845], "kinetic_energy_percent": {"C": 63, "O": 27}}, {"branches": 4, "range_cm-1": [867, 899], "kinetic_energy_percent": {"H": 77, "C": 22}}, {"branches": 4, "range_cm-1": [962, 987], "kinetic_energy_percent": {"H": 76, "C": 23}}, {"branches": 4, "range_cm-1": [1000, 1019], "kinetic_energy_percent": {"H": 78, "C": 22}}, {"branches": 4, "range_cm-1": [1060, 1064], "kinetic_energy_percent": {"C": 57, "H": 41}}, {"branches": 4, "range_cm-1": [1103, 1113], "kinetic_energy_percent": {"C": 73, "H": 22}}, {"branches": 4, "range_cm-1": [1149, 1161], "kinetic_energy_percent": {"H": 62, "C": 27}}, {"branches": 4, "range_cm-1": [1168, 1184], "kinetic_energy_percent": {"H": 69, "C": 27}}, {"branches": 4, "range_cm-1": [1204, 1229], "kinetic_energy_percent": {"N": 47, "H": 23, "O": 16, "C": 13}}, {"branches": 4, "range_cm-1": [1261, 1269], "kinetic_energy_percent": {"C": 59, "H": 35}}, {"branches": 4, "range_cm-1": [1284, 1288], "kinetic_energy_percent": {"N": 41, "H": 34, "C": 24}}, {"branches": 4, "range_cm-1": [1433, 1446], "kinetic_energy_percent": {"C": 47, "H": 41, "N": 12}}, {"branches": 4, "range_cm-1": [1480, 1489], "kinetic_energy_percent": {"C": 59, "H": 36}}, {"branches": 4, "range_cm-1": [1568, 1574], "kinetic_energy_percent": {"C": 82}}, {"branches": 4, "range_cm-1": [1625, 1632], "kinetic_energy_percent": {"C": 86, "H": 11}}, {"branches": 4, "range_cm-1": [3167, 3168], "kinetic_energy_percent": {"H": 92}}, {"branches": 4, "range_cm-1": [3178, 3183], "kinetic_energy_percent": {"H": 92}}, {"branches": 4, "range_cm-1": [3195, 3200], "kinetic_energy_percent": {"H": 91}}, {"branches": 4, "range_cm-1": [3231, 3233], "kinetic_energy_percent": {"H": 92}}], "zero_point_energy_meV_per_atom": 185.6, "vibrational_free_energy_meV_per_atom": {"50 K": 185, "100 K": 184, "200 K": 178, "298 K": 168, "600 K": 115, "1000 K": 7}, "vibrational_entropy_J_per_K_mol_atoms": {"50 K": 1.5, "100 K": 3.9, "200 K": 8.1, "298 K": 11.7, "600 K": 21.2, "1000 K": 30.7}, "isochoric_heat_capacity_J_per_K_mol_atoms": {"50 K": 2.4, "100 K": 4.6, "200 K": 7.8, "298 K": 10.6, "600 K": 16.6, "1000 K": 20.3}, "isochoric_specific_heat_at_298_K_J_per_g_K": 0.724, "mean_on_site_force_constant_N_per_m": {"N": 746, "H": 230, "Cd": 104, "C": 774, "O": 284, "S": 214}, "rms_displacement_along_one_axis_at_298_K_Å": {"N": 0.129, "H": 0.209, "Cd": 0.143, "C": 0.146, "O": 0.142, "S": 0.145}, "rms_displacement_along_one_axis_at_0_K_Å": {"N": 0.058, "H": 0.137, "Cd": 0.047, "C": 0.067, "O": 0.066, "S": 0.06}, "rms_displacement_by_axis_at_298_K_Å": {"N": {"a": 0.126, "b": 0.134, "c": 0.126}, "H": {"a": 0.191, "b": 0.23, "c": 0.201}, "Cd": {"a": 0.133, "b": 0.135, "c": 0.153}, "C": {"a": 0.143, "b": 0.152, "c": 0.139}, "O": {"a": 0.125, "b": 0.151, "c": 0.148}, "S": {"a": 0.141, "b": 0.151, "c": 0.144}}}, "ground_state": {"method": "r²SCAN+rVV10", "program": "dft", "energy_above_hull_meV_per_atom": 351, "magnetic_order": "none"}, "notes_on_the_results": {"notes": ["The optical frequencies at Γ are without the shift of the longitudinal modes, which takes none above the highest.", "The zone's boundary is listed only where a wave doubles the cell. The softest mode there has 38% of its kinetic energy on C, 28% on Cd and 17% on S. H moves furthest.", "The displacements are rough, since they rest on long waves that slide layers, chains or molecules past one another."]}, "run_times": {"this_property": ["r²SCAN+rVV10 single point, 351 runs: from 16 s (50 atoms, 48 k-points) to 2.0 min (100 atoms, 24 k-points) on 16 vCPUs, summing to 4.3 h.", "r²SCAN DFPT permittivity and Born charges with their ground state (50 atoms, 30 k-points, further k-points of its own for the field's response): 47 s on 16 vCPUs (Intel Xeon).", "phonopy, phonon spectrum and thermal properties from given force constants (50 atoms): 59 s on 4 vCPUs (Intel Xeon).", "phonopy, phonon density of states from given force constants (50 atoms): 15 s on 4 vCPUs (Intel Xeon).", "phonopy, phonon dispersion from given force constants (50 atoms): 3 s on 4 vCPUs (Intel Xeon).", "Together these used 70 vCPU-hours."]}}